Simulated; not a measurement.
{"formula": "InTe", "space_group": "I4/mcm", "property": "surface energy and work function", "of": {"face": "(1 0 1)", "termination": "Te, with 2 In at 0.37 Å beneath it as cut"}, "method": {"name": "r²SCAN+rVV10 on a slab", "program": "dft", "known_error": "In our r²SCAN tests, work functions were 0.2 eV too low on average and up to 0.7 (37 faces of 16 crystals), and five elements' mean surface energies within 21% of measurement; compounds' are untested."}, "notes": ["The surface stress is rough: in our test on one face of a metal, it went from 0.8 to 1.9 N/m with the mesh and the thickness.", "The cut breaks 12.8 In–Te (2.83 to 3.58 Å) and 2.1 In–In (3.58 Å) bonds per nm², for the two new faces together.", "The slab is bare and stoichiometric. A learned potential (PET-OMat) chose its cut and starting positions, from which r²SCAN+rVV10 relaxed it, with its middle held. A reconstruction may have been missed, and no other thickness was tried.", "The values leave out spin–orbit coupling.", "The remaining notes are on the crystal's structure and ground state.", "A real form can lie above another if it is made at high pressure or temperature. DFT can also misrank two forms, as r²SCAN puts rutile above anatase, and hcp Co above bcc."], "caution": "Some of these results are doubtful; see the notes after them.", "values": {"surface_energy_J_per_m2": 0.5, "work_function_eV": null, "tensile_surface_stress_averaged_over_directions_N_per_m": -0.2, "outer_atoms_move_out_from_slab_middle_A": {"Te": 0.35}}, "structure": {"cell": {"a": 8.464, "c": 7.159}, "sites": [["In", "4a", 0, 0, 0.25], ["In", "4b", 0, 0.5, 0.25], ["Te", "8h", 0.1827, 0.6827, 0]], "relaxed_in": "r²SCAN+rVV10", "starting_structure": "a calculated one from the Materials Project", "slab": {"atoms": 24, "thickness_A": 16.4, "surface_cell": {"a": 6.97, "b": 6.97, "gamma": 105.3}}}, "ground_state": {"method": "r²SCAN+rVV10", "program": "dft", "energy_above_hull_meV_per_atom": 67, "magnetic_order": "none"}, "notes_on_the_results": {"notes": ["The crystal has next to no gap, but the slab has one of 0.34 eV, and its Fermi level is taken at the middle of that. So its levels are unreliable, and aren't given as values.", "Another cut of this face gives 0.51 J/m².", "The remaining notes are on the crystal's structure and ground state.", "The crystal lies 67 meV per atom above another structure of this formula, one built by analogy with a form of InSe, in space group R3m.", "The ground state's bands, in r²SCAN+rVV10, touch or overlap only slightly, and that functional can close a real gap."]}, "run_times": {"this_property": ["The learned potential PET-OMat, first guess at the structure, which DFT may not use (8 atoms): 9 s on 4 vCPUs (AMD EPYC).", "The learned potential PET-OMat, screening and relaxations of candidate slabs, 3 runs (at most 112 atoms): from 58 s (1 face) to 4.4 min (12 faces) on 16 vCPUs (AMD EPYC), summing to 6.5 min.", "r²SCAN+rVV10 relaxation in a fixed cell, 4 runs (cell with vacuum): from 42 s (24 atoms, 30 k-points, 4 steps) to 5.2 min (48 atoms, 20 k-points, 11 steps) on 16 vCPUs (AMD EPYC), summing to 8.3 min.", "r²SCAN+rVV10 single point, 8 runs: from 14 s (8 atoms, 704 k-points) to 2.4 min (48 atoms, 35 k-points, cell with vacuum) on 16 vCPUs (AMD EPYC), summing to 5.9 min.", "r²SCAN+rVV10 single point with band energies, 4 runs (cell with vacuum): from 48 s (24 atoms, 56 k-points, bands at 16 k-points) to 3.4 min (48 atoms, 35 k-points, bands at 14 k-points) on 16 vCPUs (AMD EPYC), summing to 6.3 min.", "Together these used 7.2 vCPU-hours.", "These runs were for 4 cuts of its faces together."]}}